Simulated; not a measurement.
{"formula": "RhPd4In5", "space_group": "P4/mmm", "property": "electric field gradients and quadrupole couplings", "method": {"name": "r²SCAN", "program": "dft", "known_error": "In our tests on 74 crystals, none a known magnet or with a U, 83 quadrupole couplings lay typically 10% from the measured ones, but small ones can be far off, and in four salts with nearly degenerate d orbitals Fe's Mössbauer splittings were mostly 1.6 to 3 times too large."}, "notes": ["Spin–orbit coupling is left out, which can move the gradients at and beside In. In our tests it moved some heavy elements' by next to nothing, and Bi's in Bi₂Se₃ by over half.", "The gradients are those of the magnetic state, whose order, uneven filling of the orbitals or slight distortion can give a site a gradient or an asymmetry that the structure's symmetry forbids. An NQR line leaves out the hyperfine field of that order, which would split it."], "caution": "Some of these results are doubtful; see the notes after them.", "values": {"sites": null}, "structure": {"cell": {"a": 3.225, "c": 16.567}, "sites": [["Rh", "1a", 0, 0, 0], ["Pd", "2g", 0, 0, 0.1972], ["Pd", "2g", 0, 0, 0.3997], ["In", "1d", 0.5, 0.5, 0.5], ["In", "2h", 0.5, 0.5, 0.0972], ["In", "2h", 0.5, 0.5, 0.2986]], "relaxed_in": "r²SCAN", "starting_structure": "a calculated one from the Alexandria database"}, "ground_state": {"method": "r²SCAN", "program": "dft", "energy_above_hull_meV_per_atom": 13, "magnetic_order": "ferromagnetic", "kind_of_order_is_decided_in_this_method": false}, "notes_on_the_results": {"notes": ["The gradients are for atoms at rest. Vzz is the tensor's principal value of largest size, in 10²¹ V/m², and η its asymmetry. C_Q is the size of eQVzz/h, for ¹¹⁵In, which has spin 9/2 and Q = +772 mb (Stone, IAEA, INDC(NDS)-0833, 2021). A site's number counts its element's sites in the structure's order. None is given as a value, since a gradient at In didn't settle.", "At In1, Vzz = +0.40 along c and η = 0, so ¹¹⁵In has C_Q = 7.40 MHz and its highest NQR line at 1.23 MHz. A coarser mesh of k-points changes it by 23%.", "The gradient at In2 didn't settle, since its Vzz of about +0.22 changes by 0.10 on a coarser mesh of k-points.", "At In3, Vzz = −1.03 along c and η = 0, so ¹¹⁵In has C_Q = 19.2 MHz and its highest NQR line at 3.20 MHz.", "By Löwdin's projections, In1's p orbital along the axis of Vzz holds 0.72 electrons, and the two across it 0.72 each on average; In3's p orbital along the axis of Vzz holds 0.73 electrons, and the two across it 0.72 each on average. These counts move charge from anions to cations, so they compare only between sites with like neighbours, and to about 0.03 electron. In our tests an imbalance of under 0.2 electron followed the gradient poorly.", "Vzz at other sites: Rh +0.21, Pd1 +0.25, Pd2 +1.19.", "At another element's site that isn't called unsure, a coarser mesh of k-points may change the gradient by up to a quarter, or by 0.04 × 10²¹ V/m² where it is small.", "The remaining notes are on the crystal's structure and ground state.", "The magnetic order is undecided, since the lowest states are too close to rank with confidence. DFT often gives a metal weak moments that the real one lacks, so this one's may not be real."]}, "run_times": {"this_property": ["r²SCAN single point with electric field gradients, 2 runs (10 atoms, spin-polarised): 44 s (1,176 k-points) and 70 s (2,352 k-points) on 16 vCPUs (AMD EPYC).", "r²SCAN single point (10 atoms, 484 k-points, spin-polarised): 83 s on 4 vCPUs (AMD EPYC).", "Together these used 36 vCPU-minutes."]}}